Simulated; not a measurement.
{"formula": "GdPuO4", "space_group": "I4_1/amd", "property": "Mössbauer parameters", "of": {"nucleus": "155Gd"}, "method": {"name": "r²SCAN", "program": "dft", "known_error": "In our tests its isomer shifts missed 17 measured ones by 0.02 mm/s on average, of a range of 0.7."}, "notes": ["The parameters are for atoms at rest. Velocities are for the γ ray of 86.5 keV. They are calculated without the U, on the structure and in the magnetic order that r²SCAN+U gave. The coupling is eQVzz, for the ground level's tabulated quadrupole moment Q of +1270 mb (Stone, IAEA, INDC(NDS)-0833, 2021).", "The isomer shift is against a source in SmPd₃, from the density at the nucleus by a straight line that is fitted to the measured shifts of 17 sites. Thirteen of those sites are in closely related silicides, and none is in an oxide. In our tests on three metals, Vzz was 0.4 to 1.6 times the measured one.", "Spin–orbit coupling is left out, which can move the gradients at and beside Gd and Pu. In our tests it moved some heavy elements' by next to nothing, and Bi's in Bi₂Se₃ by over half.", "The gradients are those of the magnetic state, whose order, uneven filling of the orbitals or slight distortion can give a site a gradient or an asymmetry that the structure's symmetry forbids.", "The remaining notes are on the crystal's structure and ground state.", "r²SCAN+U can choose the wrong magnetic order, or give one to a crystal that really has none."], "caution": "The crystal's structure or ground state is in some doubt; see the notes after the results.", "structure": {"origin_choice": 2, "cell": {"a": 5.376, "c": 10.642}, "sites": [["Gd", "4a", 0, 0.75, 0.125], ["Pu", "4b", 0, 0.25, 0.375], ["O", "16f", 0.2663, 0, 0]], "relaxed_in": "r²SCAN+U (U = 1 eV on Pu)", "starting_structure": "a guess, made by putting other elements into another crystal's structure, and relaxing or resizing it with learned potentials"}, "values": {"sites": {"Gd": {"isomer_shift_mm_per_s": 0.53, "quadrupole_coupling_mm_per_s": 1.72, "Vzz_1e21_V_per_m2": 3.91, "asymmetry": 0, "Vzz_axis": "along c"}}}, "ground_state": {"method": "r²SCAN+U", "program": "dft", "energy_above_hull_meV_per_atom": 5, "magnetic_order": "ferromagnetic"}, "notes_on_the_results": {"notes": ["No hyperfine field is given, since in our tests at Eu and Gd its contact part was 3 to 8 times the whole measured field.", "The remaining notes are on the crystal's structure and ground state.", "The ground state's moments on plutonium are the spins alone, without the orbital moments that spin–orbit coupling brings. The real moments on plutonium, and their order, may be quite different, or they may vanish.", "The gap depends on the magnetic order: on the k-points of the final runs in r²SCAN+U, an order with opposed spins at +7.0 meV per Gd or Pu atom has a gap about 0.4 eV wider than the given order's.", "The electrons with a U may settle in several states, and this is the lowest that a search found in this cell."]}, "run_times": {"this_property": ["r²SCAN single point, 2 runs (12 atoms, spin-polarised): 39 s (75 k-points) and 76 s (245 k-points) on 4 vCPUs (Intel Xeon).", "r²SCAN single point with electric field gradients (12 atoms, 245 k-points, spin-polarised): 70 s on 4 vCPUs (Intel Xeon).", "Together these used 12 vCPU-minutes."]}}